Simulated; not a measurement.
{"formula": "BaSr2OsO6(O2)", "space_group": "P2/m", "property": "Bader charges", "method": {"name": "r²SCAN, with Bader's analysis of the density", "program": "our DFT code", "known_error": "In our tests on over 100 crystals, our DFT code's and VASP's mean charges of an element differed by 0.01 e in the median, and by about 0.3 e at most, in perchlorates, where our DFT code's match a calculation with all the electrons."}, "notes": ["Sites are numbered by element in the order of the structure's list, and are given only where an element's atoms differ by 0.05 e or more.", "A Bader charge is not an oxidation state: in a salt it's usually smaller, and in an alloy it also counts how the atoms share the space.", "Our own script averages the atoms' charges, and gives any maximum of the density on a bond between two like atoms of a non-metal or metalloid to those atoms.", "The values leave out spin–orbit coupling."], "caution": "The crystal's structure or ground state is in some doubt; see the notes after the results.", "values": {"mean_charges_e": {"Ba": 1.63, "Sr": 1.64, "Os": 2.9, "O": -0.98}, "charges_of_unlike_sites_e": {"O1": -1.08, "O2": -0.76, "O3": -1.03}, "mean_basin_volumes_Å3": {"Ba": 23.0, "Sr": 15.5, "Os": 8.7, "O": 12.9}}, "structure": {"cell": {"a": 4.464, "b": 5.429, "c": 7.19, "beta": 107.96}, "sites": [["Ba", "1a", 0, 0, 0], ["Sr", "2n", 0.3275, 0.5, 0.7082], ["Os", "1g", 0.5, 0, 0.5], ["O", "2m", 0.3917, 0, 0.733], ["O", "2n", 0.167, 0.5, 0.0079], ["O", "4o", 0.2093, 0.242, 0.392]], "relaxed_in": "r²SCAN", "starting_structure": "a calculated one from the Alexandria database"}, "ground_state": {"method": "r²SCAN", "program": "our DFT code", "energy_above_hull_meV_per_atom": 9, "magnetic_order": "none"}, "notes_on_the_results": {"notes": ["The remaining notes are on the crystal's structure and ground state.", "In r²SCAN, a gap as narrow as this crystal's is often half the real one, or less."]}, "run_times": {"this_property": ["Our DFT code, r²SCAN single point with Bader charges (12 atoms, 240 k-points): 32 s on 4 vCPUs (Intel Xeon)."]}}